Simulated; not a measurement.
{"formula": "Fe2AlGe", "space_group": "P4/mmm", "property": "surface energy and work function", "of": {"face": "(1 1 1)", "termination": "Fe2AlGe, with Fe2AlGe at 2.07 Å beneath it as cut"}, "method": {"name": "r²SCAN on a slab", "program": "dft", "known_error": "In our r²SCAN tests on four faces of Fe and Ni, work functions were 0.25 to 1.0 eV too low, and Fe's mean surface energy matched measurement; other magnets' are untested."}, "notes": ["The slab was started in the crystal's magnetic order, and no other was tried at the face.", "The surface stress is rough: in our test on one face of a metal, it went from 0.8 to 1.9 N/m with the mesh and the thickness.", "The moments are sizes, for each element's outermost atoms, however deep those lie. Each is within a sphere whose radius is about 0.4 of its atom's shortest bond, so a change in that bond at the face changes the value by that alone.", "The cut breaks 16.9 Fe–Al (2.52 Å), 16.9 Fe–Ge (2.52 Å), 8.4 Al–Ge (2.86 Å) and 8.4 Fe–Fe (2.86 Å) bonds per nm², for the two new faces together.", "The slab is bare and stoichiometric. A learned potential (PET-OMat) chose its cut and starting positions, from which r²SCAN relaxed it. A reconstruction may have been missed, and no other thickness was tried.", "The remaining notes are on the crystal's structure and ground state.", "r²SCAN puts the magnetic metals Cr, Fe and Co too low in energy beside many of their compounds, so one that has been made can seem unstable, most of all where that element is among its competing phases.", "r²SCAN can give a metal moments that are too large, or that the real one lacks, and can choose the wrong order."], "caution": "Some of these results are doubtful; see the notes after them.", "values": {"surface_energy_J_per_m2": 1.01, "work_function_eV": 4.4, "tensile_surface_stress_averaged_over_directions_N_per_m": 1.7, "outer_atoms_move_out_from_slab_middle_A": {"Fe": -0.06, "Al": 0.19, "Ge": 0.28}, "moment_within_spheres_of_topmost_atoms_μB": {"Fe": 2.66}, "their_moment_within_spheres_in_the_crystal_μB": {"Fe": 1.91}}, "structure": {"cell": {"a": 4.04, "c": 3.002}, "sites": [["Fe", "2e", 0, 0.5, 0.5], ["Al", "1a", 0, 0, 0], ["Ge", "1c", 0.5, 0.5, 0]], "relaxed_in": "r²SCAN", "starting_structure": "a calculated one from the Alexandria database", "slab": {"atoms": 24, "thickness_A": 12.4, "surface_cell": {"a": 5.03, "b": 5.03, "gamma": 69.2}}}, "ground_state": {"method": "r²SCAN", "program": "dft", "energy_above_hull_meV_per_atom": 175, "magnetic_order": "antiferromagnetic", "kind_of_order_is_decided_in_this_method": false}, "notes_on_the_results": {"notes": ["Those differ slightly, which adds to the error of any difference between the runs, and can by itself fail a check.", "The remaining notes are on the crystal's structure and ground state.", "The magnetic order is undecided, since a last start reached a state below the one that is given, and no other orders were tried there.", "Relaxed from the opposed order's symmetrised structure and larger moments, the crystal reaches a state with parallel spins that lies 33 meV per Fe below the state that is given."]}, "run_times": {"this_property": ["The learned potential PET-OMat, first guess at the structure, which DFT may not use (4 atoms): 8 s on 4 vCPUs (AMD EPYC).", "The learned potential PET-OMat, screening and relaxations of candidate slabs, 3 runs (at most 96 atoms): from 19 s (1 face) to 2.3 min (13 faces) on 16 vCPUs (AMD EPYC), summing to 3.2 min.", "r²SCAN relaxation in a fixed cell, 4 runs (spin-polarised, cell with vacuum): from 35 s (12 atoms, 108 k-points, 6 steps) to 3.2 min (24 atoms, 64 k-points, 13 steps) on 16 vCPUs (AMD EPYC), summing to 6.7 min.", "r²SCAN single point, 8 runs (spin-polarised): from 14 s (4 atoms, 4,284 k-points) to 5.1 min (24 atoms, 121 k-points, cell with vacuum) on 16 vCPUs, summing to 11 min.", "r²SCAN relaxation in a fixed cell (16 atoms, 81 k-points, spin-polarised, cell with vacuum, 6 steps): 3.4 min on 16 vCPUs (AMD EPYC).", "r²SCAN single point (16 atoms, 196 k-points, spin-polarised, cell with vacuum): 2.4 min on 16 vCPUs (AMD EPYC).", "Together these used 7.0 vCPU-hours.", "These runs were for 5 cuts of its faces together."]}}